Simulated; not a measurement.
{"formula": "Tl3MnBr6", "space_group": "P-1", "property": "band gap", "method": {"name": "HSE06, without phonons or spin–orbit coupling, but for the values that name the coupling", "program": "dft", "known_error": "In our tests on 44 magnetic insulators of 3d metals, HSE06 missed the measured gap, mostly an edge of absorption, by 0.7 eV on average, and was usually too wide."}, "notes": ["Whether the gap is direct is judged in the zone of the magnetic cell, which is twice as large as the crystal's primitive cell and folds its bands.", "HSE06 can hold up moments and open a false gap in a compound that is really a metal, as many with one d electron or a mixed valence are.", "That is with the moments along c, and is only an estimate, since a magnet's band edges may be other states in the two methods.", "The remaining notes are on the crystal's structure and ground state.", "r²SCAN+U+rVV10 can choose the wrong magnetic order, or give one to a crystal that really has none."], "caution": "The crystal's structure or ground state is in some doubt; see the notes after the results.", "structure": {"cell": {"a": 7.138, "b": 13.43, "c": 13.647, "alpha": 73.64, "beta": 88.66, "gamma": 88.65}, "sites": [["Tl", "1a", 0, 0, 0], ["Tl", "1e", 0.5, 0.5, 0], ["Tl", "1f", 0.5, 0, 0.5], ["Tl", "1g", 0, 0.5, 0.5], ["Tl", "2i", 0.0244, 0.1695, 0.5811], ["Tl", "2i", 0.0475, 0.6769, 0.0718], ["Tl", "2i", 0.445, 0.4094, 0.3178], ["Tl", "2i", 0.456, 0.9355, 0.837], ["Mn", "2i", 0.0147, 0.7464, 0.75], ["Mn", "2i", 0.4735, 0.2588, 0.7478], ["Br", "2i", 0.1054, 0.1397, 0.1371], ["Br", "2i", 0.1089, 0.6381, 0.613], ["Br", "2i", 0.1368, 0.4204, 0.1359], ["Br", "2i", 0.1673, 0.1555, 0.8016], ["Br", "2i", 0.1829, 0.9248, 0.614], ["Br", "2i", 0.2007, 0.6311, 0.3263], ["Br", "2i", 0.2954, 0.1676, 0.373], ["Br", "2i", 0.3164, 0.3822, 0.5633], ["Br", "2i", 0.3326, 0.7038, 0.8405], ["Br", "2i", 0.3573, 0.8594, 0.0932], ["Br", "2i", 0.3603, 0.3959, 0.8352], ["Br", "2i", 0.4254, 0.8712, 0.3707]], "relaxed_in": "r²SCAN+U+rVV10 (U = 1.7 eV on Mn)", "starting_structure": "a calculated one from the Alexandria database"}, "values": {"band_gap_eV": 0.49, "gap_type": "direct", "least_direct_gap_eV": 0.49, "band_gap_with_spin_orbit_eV": 0.5, "sizes_of_the_largest_moments_within_atomic_spheres_μB": {"Mn": 4.47}}, "ground_state": {"method": "r²SCAN+U+rVV10", "program": "dft", "energy_above_hull_meV_per_atom": 48, "band_gap_eV": 0.19, "band_gap_with_spin_orbit_eV": 0.19, "magnetic_order": "antiferromagnetic"}, "notes_on_the_results": {"notes": ["The gap with spin–orbit coupling is HSE06's, plus the 0.01 eV that the coupling adds to the gap in r²SCAN+U+rVV10 on this structure.", "The coupling changes the ground state's gap by at most a third, and on average narrows its direct gaps by under a third of the least one, so the bands are taken not to be inverted by it.", "The remaining notes are on the crystal's structure and ground state.", "The crystal's relaxation began in space group P2_1/c with 20 atoms in the primitive cell, and didn't keep that symmetry.", "Against the structure on which the magnetic orders were first compared, the lowest one's relaxation strains the crystal by up to 1.9% and shifts atoms by up to 0.46 Å.", "The ground state's band edges weren't searched for again with spin–orbit coupling, so its gap with that may be too wide."]}, "run_times": {"this_property": ["HSE06 single point with band energies, 2 runs (80 atoms, 4 k-points, bands at 1 k-point, spin-polarised): 4.5 to 6.7 min each on 32 vCPUs (Intel Xeon).", "PBEsol+U single point, 2 runs (80 atoms, 2 k-points, spin-polarised): 17 to 39 s each on 16 vCPUs (Intel Xeon).", "PBEsol+U search for the lowest filling of the orbitals (80 atoms, 2 k-points, spin-polarised, light settings): 71 s on 16 vCPUs (Intel Xeon).", "Together these used 6.6 vCPU-hours."]}}